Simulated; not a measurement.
{"formula": "BaPd", "space_group": "Cmcm", "property": "Seebeck coefficient against doping and temperature", "of": {"carriers": "holes"}, "method": {"name": "Boltzmann equation at a constant relaxation time, on HSE06's bands with spin–orbit coupling, as our own script fitted them to its levels and r²SCAN's", "program": "The DFT code and BoltzTraP2 26.3.1", "known_error": "In our tests on five undoped semimetals at 300 K, it had the wrong sign in two, and missed the measured coefficients by 8 to 79 μV/K, while it gave another, Fe₂VAl, a false gap of about 1 eV. In later tests with the DFT code on ScAs and WSi₂, whose bands overlap by over 1 eV, it had the right signs, and missed their small coefficients by up to 7 μV/K. Our only test on a doped crystal whose bands overlap by over 0.1 eV in r²SCAN was Cu₃SbSe₄, which is really a semiconductor, and there it missed measured coefficients by up to 370 μV/K."}, "notes": ["BoltzTraP2 interpolated the bands from 818 k-points that symmetry leaves distinct, and misses further points near the edges by about 5 meV.", "Each mass is that of one parabolic band with as many holes and the same conductivity or Seebeck coefficient. Those are of the holes alone, and count the undoped crystal's own among them.", "The values without an axis are for grains of all orientations side by side.", "While one sign of carrier conducts, the coefficient depends on how the relaxation time changes with energy, and not on its length. The second set of values has scattering in proportion to the density of states, which in doped crystals missed measurements by more, nearly always falling short, and sometimes had the wrong sign. Among undoped semimetals it had the measured sign in CoSi, NbP, NbAs, TaAs and ScAs, but on r²SCAN's bands not in Fe₂VAl.", "Doping only moves the Fermi level in the static crystal's bands, which is crude at 10²¹ per cm³. Phonon drag and polarons are left out, and whether the crystal can be so doped or so heated isn't calculated.", "The remaining notes are on the crystal's structure and ground state.", "A real form can lie above another if it is made at high pressure or temperature. DFT can also misrank two forms, as r²SCAN puts rutile above anatase, and hcp Co above bcc."], "caution": "Some of these results are doubtful; see the notes after them.", "values": {"seebeck_coefficient_microvolt_per_K": null}, "structure": {"cell": {"a": 4.426, "b": 11.829, "c": 4.679}, "sites": [["Ba", "4c", 0, 0.1376, 0.25], ["Pd", "4c", 0, 0.431, 0.25]], "relaxed_in": "r²SCAN", "starting_structure": "a calculated one from the Materials Project"}, "ground_state": {"method": "r²SCAN", "program": "dft", "energy_above_hull_meV_per_atom": 9, "magnetic_order": "none"}, "notes_on_the_results": {"notes": ["The fit to HSE06's levels misses by more than our check allows. So the figures are only a guide, and aren't counted as this crystal's values.", "The bands are r²SCAN's, corrected by a fit to HSE06's own levels at 86 k-points. Near the edges the fit misses a point that is left out of it by about 43 meV, on average.", "The bands have an overlap of 0.23 eV, against an overlap of 0.25 eV in r²SCAN with spin–orbit coupling. A narrow gap or an overlap can change much with the method, and these results with it.", "Within 0.3 eV of their top, the valence bands have maxima at a point near k = (0.02, 0.37, 0.33) (4 valleys), at a point near k = (0.41, 0.99, 0.1) (4 valleys, 0.08 eV lower) and at a point near k = (0.33, 0, 0.15) (4 valleys, 0.26 eV lower). Here k is in the reciprocal axes of the conventional cell. Near the valence band's top the fit misses one of HSE06's own levels by 30 meV, so a valley there may be only the fit's, and the holes' masses and coefficients may be well off. Valleys with a barrier of under 15 meV between them count as one.", "If the real crystal has a gap, even HSE06 may leave it too narrow or closed, since the structure was relaxed without one, which can move the bonds that set it.", "The undoped crystal's own electrons and holes change the coefficient by 10 μV/K or more up to 10²⁰ per cm³ at 300 K, up to 10²¹ at 600 K and up to 10²¹ at 900 K, and the second set's often at heavier doping and lower temperature too. Those values hang on the overlap, and on giving electrons and holes the same relaxation time.", "The undoped values hang on the overlap, and the coefficient above all on the assumption that electrons and holes have the same relaxation time. At 300, 600 and 900 K the two sets disagree even in its sign, so the bands alone don't settle it.", "The highest power factor is sought among the dopings of 10¹⁷ to 10²¹ per cm³ that give the coefficient the carriers' own sign, and leave the Fermi level within 0.5 eV of the overlap. At 600 and 900 K it is still rising at one of those limits. At 300, 600 and 900 K its coefficient is under 100 μV/K in size, so the carriers' own conduction of heat would leave a poor thermoelectric.", "The remaining notes are on the crystal's structure and ground state.", "The crystal lies 9 meV per atom above another structure of this formula, one from the Materials Project in space group P6_3/mmc."]}, "run_times": {"this_property": ["r²SCAN+SOC single point with band energies, 11 runs (4 atoms, 480 k-points): from 9 s (bands at 14 k-points) to 23 s (bands at 133 k-points) on 16 vCPUs (AMD EPYC), summing to 2.9 min.", "Gaussian-process model of a hybrid's correction to the bands, 5 runs: 2 s each on 4 vCPUs (Intel Xeon), summing to 10 s.", "HSE06+SOC single point with band energies, 4 runs (4 atoms, 75 k-points, light settings): from 62 s to 88 s (both of those: bands at 16 k-points) on 16 vCPUs (AMD EPYC), summing to 4.8 min.", "BoltzTraP2, band interpolation and Boltzmann transport (4 atoms, 5 bands, 818 irreducible k-points): 35 s on 4 vCPUs (Intel Xeon).", "BoltzTraP2, band interpolation and search for valleys (4 atoms, 5 bands, 818 irreducible k-points): 31 s on 4 vCPUs (Intel Xeon).", "Together these used 2.2 vCPU-hours."]}}